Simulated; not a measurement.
{"molecule": "MoO2(NH2)(iPr-amd)", "what": "The cross section and rate for the ionisation of amido(N,N'-diisopropylacetamidinato)dioxomolybdenum by electrons, with its polarisability, in the gas", "formula": "C8H19MoN3O2", "ligands": {"NH2": "amido", "iPr-amd": "N,N'-diisopropylacetamidinato"}, "about": "Each species is calculated as one molecule in vacuum, in its lowest form found. Molecules are chosen to fill series, and some have never been made.", "method": {"structure": "The lowest form found of the neutral, a singlet, from starts that the learned potential OrbMol-v2 proposed. It was relaxed in ωB97X-D3(BJ), in PySCF.", "cross_section": "The binary-encounter-Bethe (BEB) model of Kim and Rudd (Phys. Rev. A 50, 3954), a formula with no fitted constant, on the binding and kinetic energies of Hartree–Fock orbitals from PySCF 2.15.1. Those are in def2-TZVP. The level with the largest share (99%) of the orbital that ωB97X-D3(BJ)'s ion lacks is moved to ωB97M-V's vertical ionisation energy, as is any that lies above that, and the others keep Hartree–Fock's energies, which are often too deep. The rates depend strongly on those levels, so they're rougher than the peak. It's the total over all the ions that a collision gives, but leaves out excitation followed by autoionisation. Orbitals of like energies are listed together. Atoms beyond Ne have that basis uncontracted, and SBKJC core potentials, after Huo and Kim (Chem. Phys. Lett. 319, 576). Ionisation from those cores is left out.", "on_G₀W₀'s_levels": "The same sum, on ωB97X-D3(BJ)'s orbitals in that basis, with their binding energies from PySCF's G₀W₀ (density-fitted, by analytic continuation), and with no level moved. Each estimates a band of the photoelectron spectrum, without spin–orbit coupling, though beyond about 20 eV a real band often breaks up into satellites. Levels that DFT puts deeper than 40 eV only keep DFT's energies, and are marked so. A level's make-up is Löwdin's, in the free atoms' orbitals.", "dipole_and_polarisability": "ωB97M-V without its VV10 term, in PySCF, with all electrons in x2c-TZVPPall and diffuse functions. The polarisability is the electronic part alone, from the dipole in small static fields."}, "checks_against_measurements": ["On 1 measured peak cross section of a transition metal's compound, BEB on Hartree–Fock's levels is off by 0.30 Å² (2.0%), but that is too few to judge. BEB on G₀W₀'s levels is off by 9.7%.", "The rates, and the cross sections away from the peak, aren't checked.", "On 23 measured first photoelectron bands of transition metals' compounds (mostly closed shells), G₀W₀ is off by a mean of 0.25 eV (2.6%) and at most 0.7 eV, which passes the limit of 5% that was set beforehand. Their deeper levels aren't checked.", "On 16 measured polarisabilities (of hydrides, halides, three metallocenes and OsO4), ωB97M-V is off by a mean of 0.31 Å³ (3.6%), which passes the limit of 6% that was set beforehand, as do its trends. It had no case like this one, so this counts as unchecked."], "vertical_ionisation_energy_eV": {"ωB97M-V": 7.97, "PBE0-D3(BJ)": 7.78, "r²SCAN-D4": 7.65, "B2GP-PLYP-D3(BJ)": 7.91}, "Hartree–Fock_orbitals_[binding_eV,kinetic_eV,electrons]": [[9.4, 47.7, 2, "moved to the ionisation energy"], [10.4, 48.2, 2], [12.0, 44.4, 2], [12.2, 53.7, 2], [12.2, 59.1, 2], [12.6, 41.0, 2], [13.2, 41.7, 4], [13.5, 34.3, 2], [13.7, 45.2, 2], [13.9, 38.5, 4], [14.3, 39.5, 4], [14.7, 32.2, 4], [14.9, 28.5, 2], [15.4, 49.4, 2], [15.6, 40.2, 4], [15.9, 32.5, 2], [16.2, 38.9, 4], [16.5, 30.3, 2], [16.8, 28.0, 2], [17.4, 29.0, 2], [18.0, 35.2, 2], [18.4, 33.0, 2], [19.1, 32.6, 2], [20.0, 37.0, 2], [21.4, 38.6, 2], [23.2, 40.0, 2], [25.5, 35.0, 4], [27.6, 39.7, 4], [29.2, 37.9, 2], [30.2, 50.7, 2], [32.2, 47.7, 2], [33.0, 82.2, 4], [35.3, 49.3, 2], [54.0, 50.7, 4], [54.9, 49.6, 2], [85.7, 33.2, 2], [306.2, 435.9, 16], [423.1, 601.8, 6], [559.3, 794.6, 4]], "BEB_cross_section_Å²": {"8 eV": 0.00458, "10 eV": 0.357, "12 eV": 0.847, "15 eV": 2.82, "20 eV": 9.17, "30 eV": 19.5, "50 eV": 29.0, "70 eV": 31.7, "100 eV": 31.6, "200 eV": 25.9, "500 eV": 15.6, "1000 eV": 9.53}, "its_peak": {"eV": 82, "Å²": 32.0}, "BEB_rate_coefficient_for_Maxwellian_electrons_m³_per_s": {"kT = 2 eV": {"value": 6.2e-16, "with_the_methods'_highest_and_lowest_ionisation_energies": [6.2e-16, 7e-16]}, "kT = 3 eV": {"value": 4.8e-15, "with_the_methods'_highest_and_lowest_ionisation_energies": [4.8e-15, 5.1e-15]}, "kT = 5 eV": {"value": 3.4e-14, "with_the_methods'_highest_and_lowest_ionisation_energies": [3.4e-14, 3.5e-14]}, "kT = 10 eV": {"value": 1.9e-13, "with_the_methods'_highest_and_lowest_ionisation_energies": [1.9e-13, 2e-13]}}, "on_G₀W₀'s_levels": {"G₀W₀_levels_[binding_eV,kinetic_eV,electrons,make-up]": [[8.2, 49.8, 2, "81% N 2p"], [9.1, 50.7, 2, "69% N 2p, 21% O 2p"], [10.3, 65.4, 2, "97% O 2p"], [10.5, 55.1, 2, "48% O 2p, 30% N 2p"], [10.7, 47.4, 2, "44% N 2p, 24% C 2p"], [11.4, 41.8, 2, "54% C 2p"], [11.8, 44.5, 2, "33% O 2p, 26% C 2p"], [12.1, 39.8, 2, "45% C 2p, 20% H 1s"], [12.3, 46.9, 2, "25% O 2p, 25% C 2p"], [12.6, 36.6, 4, "52% C 2p, 26% H 1s"], [12.6, 40.0, 2, "38% C 2p, 23% H 1s"], [12.9, 40.5, 2, "34% C 2p, 21% H 1s"], [12.9, 44.8, 2, "27% O 2p, 24% C 2p"], [13.5, 45.3, 2, "31% C 2p, 30% O 2p"], [13.6, 35.1, 4, "46% C 2p, 30% H 1s"], [13.6, 46.8, 2, "34% O 2p, 28% Mo 4d"], [13.7, 33.7, 2, "50% C 2p, 32% H 1s"], [14.4, 34.8, 4, "48% C 2p, 22% H 1s"], [14.4, 38.4, 2, "36% C 2p"], [15.1, 30.5, 4, "57% C 2p, 24% H 1s"], [15.6, 28.8, 4, "60% C 2p, 20% H 1s"], [16.5, 35.8, 2, "60% N 2p, 29% H 1s"], [16.6, 33.8, 2, "57% C 2p"], [17.1, 32.4, 2, "51% C 2p, 27% N 2p"], [17.8, 36.6, 2, "42% C 2p"], [19.0, 39.7, 2, "29% C 2p, 28% H 1s"], [20.4, 41.0, 2, "29% C 2s, 23% N 2p"], [22.4, 35.8, 4, "48% C 2s, 32% H 1s"], [23.8, 43.6, 2, "39% C 2s, 22% C 2p"], [23.9, 38.1, 2, "43% C 2s, 26% H 1s"], [25.2, 39.0, 2, "58% C 2s"], [25.9, 51.4, 2, "61% N 2s, 29% H 1s"], [27.0, 83.1, 4, "80% O 2s"], [27.1, 49.2, 2, "34% N 2s, 27% C 2s"], [29.6, 49.9, 2, "40% N 2s, 33% C 2s"], [47.6, 50.0, 6, "95% Mo 4p", "DFT's"], [74.6, 33.2, 2, "95% Mo 4s", "DFT's"], [280.1, 435.5, 16, "99% C 1s", "DFT's"], [391.9, 601.3, 6, "100% N 1s", "DFT's"], [522.7, 793.8, 4, "100% O 1s", "DFT's"]], "BEB_cross_section_Å²": {"10 eV": 0.381, "12 eV": 1.37, "15 eV": 4.95, "20 eV": 13.1, "30 eV": 25.0, "50 eV": 35.2, "70 eV": 37.6, "100 eV": 37.0, "200 eV": 29.9, "500 eV": 17.8, "1000 eV": 10.8}, "its_peak": {"eV": 78, "Å²": 37.8}, "BEB_rate_coefficient_for_Maxwellian_electrons_m³_per_s": {"kT = 2 eV": 9e-16, "kT = 3 eV": 7.2e-15, "kT = 5 eV": 4.7e-14, "kT = 10 eV": 2.5e-13}, "agreement": "Its first level, at 8.24 eV, is 3% above ωB97M-V's vertical ionisation energy. Its peak is 18% above that on Hartree–Fock's levels, and its rate at kT = 3 eV is 49% above theirs."}, "in_ωB97M-V": {"dipole_moment_D": 5.64, "mean_polarisability_Å³": 25.0}, "atoms_in_ωB97X-D3(BJ)_Å": "Mo 0.000 0.000 0.000; O -1.385 -0.916 -0.243; O -0.312 1.640 0.210; N 0.844 -0.039 -1.761; H 0.832 -0.840 -2.375; H 1.485 0.668 -2.089; C -0.203 1.513 3.728; C -0.673 0.121 3.298; C -2.157 0.112 2.935; N 0.090 -0.339 2.148; C 1.292 -0.854 2.134; C 2.083 -1.281 3.338; N 1.723 -0.938 0.870; C 2.972 -1.567 0.461; C 2.703 -2.761 -0.457; C 3.917 -0.550 -0.178; H -0.319 2.218 2.891; H -0.791 1.879 4.585; H 0.859 1.500 4.021; H -0.520 -0.588 4.132; H -2.352 0.819 2.114; H -2.767 0.408 3.802; H -2.472 -0.887 2.602; H 2.296 -2.359 3.287; H 1.535 -1.076 4.265; H 3.044 -0.748 3.368; H 3.467 -1.955 1.368; H 2.032 -3.484 0.030; H 2.227 -2.428 -1.391; H 3.642 -3.276 -0.717; H 3.479 -0.148 -1.103; H 4.105 0.292 0.507; H 4.883 -1.017 -0.429", "run_times": ["ωB97X-D3(BJ) relaxations of a neutral species, with its vibrations, and its single points in four functionals and with spin–orbit coupling, and its ions at that structure, its Hartree–Fock orbitals and its dipole in small fields, in PySCF (33 atoms): 3,178 s on 16 vCPUs (AMD EPYC).", "ωB97X-D3(BJ) single points of a neutral and its cation, with the neutral's Hartree–Fock orbitals and G0W0 levels, in PySCF (33 atoms): 821 s on 32 vCPUs (Intel Xeon)."]}